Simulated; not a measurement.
{"material": "amorphous Mo₇₀Ge₃₀", "nominal_atomic_percent": {"Ge": 30.0, "Mo": 70.0}, "how_its_cells_were_made": "The learned potential PET-MAD-S 1.6 cooled 6 melts of about 100 atoms (starting temperature 1900 to 2100 K) at 15 to 17 K/ps, with its pressure corrected to DFT's, to 45% of their starting temperature, and then to 300 K in a few ps. VASP, in r²SCAN at one k-point, without spin, then relaxed each glass's atoms and volume at 0 K. So fast a quench leaves more disorder than a real glass has, and the composition may really crystallise or unmix.", "cells": 5, "density": {"method": "The volume that VASP's r²SCAN gave after the learned potential's quench.", "known_error": "Against 31 measured amorphous metals it was 3% high on average, and its root-mean-square error in a change was 9%.", "g_per_cm3": 9.38}, "resistivity": {"method": "Calculated by the Kubo–Greenwood formula, in r²SCAN without spin, by our plane-wave PAW DFT code, at 500 eV on a shifted 3×3×3 mesh. The formula's delta function is broadened to a half-width of 0.1 eV at 1/e of its height. The cells' conductivities are averaged over the axes and then over the cells. The structure is VASP's relaxed one, with no thermal motion, so the temperature enters only by the Fermi function. Spin–orbit coupling, localisation beyond the cell, and a real sample's impurities, voids and surfaces are left out.", "known_error": "It narrowly missed our bar on 93 measured amorphous metals with under 40% of Mn, Fe and Co. It was about 10% low on average, and the root-mean-square error of the logarithm was 26% (32% among films), against 53% for one constant. By a split made afterwards, the 71 that are based on transition metals give 21% against 28%, with 83% of clearly different pairs in the right order, where our bar is 85%. All ten that measure over 300 µΩ cm came out at 0.4 to 0.7 of that. Only one of the 93 held nitrogen, and none was a boride or phosphide of an early transition metal.", "numerical_tests": "In tests on other cells, a 4×4×4 mesh moved seven resistivities by −2 to +7%. In PBEsol, 200 atoms moved three glasses' by about 1%, and raised a better conductor's by 19%. Our own sum on VASP's matrix elements agreed within 3% in three cells, in r²SCAN and PBEsol.", "cautions": ["Some of these results are doubtful; see the notes after them."], "at_300_k_microohm_cm": 154.0, "its_standard_error_over_the_cells": 4.0, "by_cell_microohm_cm": {"1": 155.0, "2": 165.0, "3": 146.0, "4": 161.0, "5": 144.0}, "at_other_broadenings_microohm_cm": {"0.05 eV": 161.0, "0.2 eV": 151.0, "0.4 eV": 144.0}, "notes_on_the_results": {"cautions": ["In cells 3 and 4, Bragg reflections are stronger than in most of our glasses, and such partial order can lower the resistivity.", "In cell 4, the program found no broadening at which the conductivity is level at 300 K.", "Among the checked alloys that were calculated at 100 to 200 µΩ cm, one constant did as well as this method (22%), so a small difference from another such alloy may not be real."]}}, "thermal_conductivity": {"method": "The electrons' part is from the same Kubo–Greenwood sums, in r²SCAN without spin, by our plane-wave PAW DFT code. The vibrations' part is by the harmonic theory of Allen and Feldman, in r²SCAN without spin, by our plane-wave PAW DFT code. That relaxed the atoms of cells 1 and 2 again, and found the force constants by perturbation theory, at 500 eV and Γ with the levels smeared by 0.2 eV. They were interpolated to 4×4×4 wavevectors, and the theory's delta function was given a standard deviation of 0.56 to 0.57 meV. The structure is frozen at every temperature. Anharmonicity and the long free paths of sound waves are left out.", "known_error": "It failed our check on 17 totals from laboratories, with a root-mean-square error of the logarithm of 44%, against 42% for a guess from one resistivity for all. Without one paper's three Fe–Sn films, whose values are indirect, those are 27 and 39%. By a split made afterwards, the seven non-magnetic ones, all bulk glasses of Zr or Pd, give 9 and 15%, but are too few to judge by. The electrons' part has the resistivity's error. In five non-magnetic glasses the vibrations' part was 0.4 to 0.8 of what the measured total leaves after the Wiedemann–Franz law. Only room temperature was compared.", "total_at_300_k_w_per_m_k": 5.46, "electrons_part_at_300_k_w_per_m_k": 4.71, "their_lorenz_number_v2_per_k2": 2.42e-08, "vibrations_part_at_300_k_w_per_m_k": 0.75, "total_by_temperature_w_per_m_k": {"100 K": 2.15, "150 K": 3.04, "200 K": 3.87, "250 K": 4.67, "300 K": 5.46, "400 K": 7.04, "500 K": 8.67, "600 K": 10.3}}, "thermopower": {"method": "The same Kubo–Greenwood sums, in r²SCAN without spin, by our plane-wave PAW DFT code.", "known_error": "It isn't converged in the mesh or the broadening, and halving or doubling that flipped its sign in about a third of 270 alloys. In three papers' nine glasses, eight of them based on Ca or Ga, its sign was right, and its root-mean-square error was 4 µV/K, against 6 for guessing zero. It didn't follow their changes with composition.", "at_300_k_microvolt_per_k": -4.5, "its_standard_error_over_the_cells": 1.0, "at_other_broadenings_microvolt_per_k": {"0.05 eV": -4.0, "0.2 eV": -2.0}}, "density_of_states": {"method": "Our sums over the same levels, in r²SCAN without spin, by our plane-wave PAW DFT code, each broadened by exp(−x²/s²) with s = 0.15 eV, and counting both spins.", "known_error": "It wasn't checked against measurements. A measured Sommerfeld coefficient is larger than the bare one, by the electrons' coupling to vibrations and spins.", "at_the_fermi_level_per_ev_and_atom": 0.63, "bare_sommerfeld_coefficient_mj_per_k2_and_mole_of_atoms": 1.5, "by_depth_below_the_fermi_level_per_ev_and_atom": {"0.5 eV": 0.7, "1 eV": 0.77, "1.5 eV": 0.89, "2 eV": 1.0, "2.5 eV": 1.05, "3 eV": 1.04, "3.5 eV": 0.91, "4 eV": 0.78, "4.5 eV": 0.7, "5 eV": 0.56, "5.5 eV": 0.49, "6 eV": 0.42, "6.5 eV": 0.0, "7 eV": 0.0, "7.5 eV": 0.0, "8 eV": 0.0}}, "thermodynamics": {"method": "Our harmonic sums over the modes of cells 1 and 2, in r²SCAN without spin, by our plane-wave PAW DFT code, at constant volume and with no part for electrons or spins.", "known_error": "They weren't checked against measurements. They leave out anharmonicity, expansion, the glass transition and the configurational entropy.", "heat_capacity_j_per_g_k": {"100 K": 0.171, "150 K": 0.22, "200 K": 0.243, "250 K": 0.256, "300 K": 0.263, "400 K": 0.27, "500 K": 0.274, "600 K": 0.276}, "vibrational_entropy_at_300_k_j_per_k_and_mole_of_atoms": 32.6, "zero_point_energy_mev_per_atom": 32.3}, "notes_on_the_results": {"remarks": ["One melt gave no relaxation. The relaxation stalled."]}, "run_times": ["r²SCAN ground state and Kubo–Greenwood sums in our DFT code, 5 runs (100 atoms): 267 to 304 s each on 16 vCPUs (AMD EPYC).", "r²SCAN relaxation, perturbation theory and Allen–Feldman sums in our DFT code, 2 runs (100 atoms): 1,024 to 1,059 s each on 16 vCPUs (AMD EPYC)."]}